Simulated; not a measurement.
{"formula": "Cu2CdSnSe4", "space_group": "I-42m", "property": "relaxed structure and ground state", "method": {"name": "HSEsol", "program": "dft", "in_general": "The crystal is relaxed with density functional theory in a plane-wave PAW code, using HSEsol, a hybrid of PBEsol with a quarter of exact exchange at short range, with spin. DFT starts from a learned potential's guess (PET-MAD or PET-OMat) where that lies near the starting structure, and from the starting structure too where the guess goes far. A few collinear magnetic orders are tried wherever a moment survives, and the relaxation keeps the starting symmetry unless such an order lowers it. All this is at 0 K, for perfectly ordered crystals, without zero-point energy, spin–orbit coupling, a Hubbard U or long-range dispersion forces. Here r²SCAN relaxes each crystal first and searches its magnetic orders. HSEsol then relaxes it again on a coarser k-mesh, and its energy is corrected to the usual mesh by the change that r²SCAN shows between the two. In HSE06, where we tested it, that leaves an error of about 2 meV per atom in an insulator, and up to 20 in a metal. Where both functionals give a crystal no moments and a gap of over 0.15 eV, and r²SCAN shows that the coarser mesh displaces its structure, that is corrected in the same way.", "caveats": ["HSEsol keeps HSE06's screening length, which HSE06's authors chose partly by its agreement with 13 solids' measured band gaps, and this crystal may have been among them."]}, "structure": {"cell": {"a": 5.806, "c": 11.348}, "sites": [["Cu", "4d", 0, 0.5, 0.25], ["Cd", "2a", 0, 0, 0], ["Sn", "2b", 0, 0, 0.5], ["Se", "8i", 0.2432, 0.2432, 0.3614]], "relaxed_in": "HSEsol", "starting_structure": "a measured one from the Crystallography Open Database", "before_relaxation": {"space_group": "I-42m", "cell": {"a": 5.834, "c": 11.404}, "sites": [["Cu", "4d", 0, 0.5, 0.25], ["Cd", "2a", 0, 0, 0], ["Sn", "2b", 0, 0, 0.5], ["Se", "8i", 0.2379, 0.2379, 0.3624]]}}, "values": {"volume_Å3_per_atom": 23.91, "density_g_per_cm3": 5.85, "formation_energy_eV_per_atom": -0.491, "band_gap_eV": 0.65, "least_direct_gap_eV": 0.65, "magnetic_order": "none"}, "measured": ["Measured at an unlisted temperature: a = 5.834 Å and c = 11.404 Å (Olekseyuk et al., Journal of Alloys and Compounds 340, 141, 2002; COD 1531985). The relaxed volume is 1.4% smaller. In the measured cell, the relaxed fractional coordinates put every atom within 0.05 Å of its measured place."], "notes_on_the_results": {"notes": ["Relaxed Cu₂CdSnSe₄: space group I-42m, 8 atoms in the primitive cell, 23.91 Å³ per atom, 5.85 g/cm³", "Neighbours: Cu has 4 Se at 2.41 Å [CuSe₄ tetrahedron, angles 106 to 117°]. Cd has 4 Se at 2.63 Å [CdSe₄ tetrahedron]. Sn has 4 Se at 2.54 Å [SnSe₄ tetrahedron, angles 104 to 112°]. Se has 2 Cu at 2.41 Å, 1 Sn at 2.54 Å and 1 Cd at 2.63 Å.", "Formation energy: −0.491 eV per atom, from fcc Cu (space group Fm-3m), hcp Cd (space group P6_3/mmc), grey Sn (space group Fd-3m) and trigonal Se (space group P3_121).", "Magnetism: no moments. No lower state with moments came from a search in r²SCAN, or from a start with high spins in HSEsol.", "r²SCAN had relaxed the crystal to 24.55 Å³ per atom.", "Band gap (HSEsol): 0.65 eV, direct, at Γ. On this structure r²SCAN's gap is 0.06 eV, and direct."]}, "run_times": {"this_calculation": ["r²SCAN single point, 7 runs (8 atoms): from 6 s (75 k-points) to 22 s (432 k-points) on 4 vCPUs, summing to 1.9 min.", "r²SCAN relaxation (8 atoms, 200 k-points, 4 steps): 31 s on 4 vCPUs (Intel Xeon).", "HSEsol single point, 5 runs (8 atoms, 75 k-points): from 62 s to 2.0 min (spin-polarised) on 16 vCPUs, summing to 7.6 min.", "PBEsol+U single point (8 atoms, 16 k-points, spin-polarised): 6 s on 4 vCPUs (Intel Xeon).", "HSEsol relaxation (8 atoms, 75 k-points, 5 steps): 2.8 min on 16 vCPUs (AMD EPYC).", "r²SCAN single point with band energies, 3 runs (8 atoms, 245 k-points): from 20 s (bands at 3 k-points) to 55 s (bands at 105 k-points) on 4 vCPUs (Intel Xeon), summing to 97 s.", "HSEsol single point with band energies, 2 runs (8 atoms, 75 k-points): 30 s (bands at 1 k-point) and 42 s (bands at 3 k-points) on 16 vCPUs (AMD EPYC).", "Together these used 3.4 vCPU-hours."]}}